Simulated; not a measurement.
{"formula": "SrMg2Ir", "space_group": "Cmcm", "property": "surface energy and work function", "of": {"face": "(1 0 0)", "termination": "SrMg2Ir, with SrMg2Ir at 2.16 Å beneath it as cut"}, "method": {"name": "r²SCAN on a slab", "program": "dft", "known_error": "In our r²SCAN tests, work functions were 0.2 eV too low on average and up to 0.7 (37 faces of 16 crystals), and five elements' mean surface energies within 21% of measurement; compounds' are untested."}, "notes": ["The surface stress is rough: in our test on one face of a metal, it went from 0.8 to 1.9 N/m with the mesh and the thickness.", "The cut breaks 17.9 Sr–Mg (3.59 to 3.63 Å), 8.9 Mg–Ir (2.71 Å), 4.5 Mg–Mg (2.94 Å) and 4.5 Sr–Ir (3.23 Å) bonds per nm², for the two new faces together.", "The slab is bare and stoichiometric. A learned potential (PET-OMat) chose its cut and starting positions, from which r²SCAN relaxed it. A reconstruction may have been missed, and no other thickness was tried.", "The values leave out spin–orbit coupling."], "values": {"surface_energy_J_per_m2": 0.99, "work_function_eV": 3.19, "tensile_surface_stress_averaged_over_directions_N_per_m": 0.8, "outer_atoms_move_out_from_slab_middle_A": {"Mg": -0.04, "Sr": -0.02, "Ir": -0.19}}, "structure": {"cell": {"a": 4.323, "b": 11.097, "c": 8.067}, "sites": [["Sr", "4c", 0, 0.0515, 0.25], ["Mg", "8f", 0, 0.3268, 0.0636], ["Ir", "4c", 0, 0.7678, 0.25]], "relaxed_in": "r²SCAN", "starting_structure": "a calculated one, made by putting other elements into a structure from the Materials Project or the Crystallography Open Database and relaxing it with the learned potential PET-OMat", "slab": {"atoms": 40, "thickness_A": 10.8, "surface_cell": {"a": 8.07, "b": 11.1, "gamma": 90.0}}}, "ground_state": {"method": "r²SCAN", "program": "dft", "energy_above_hull_meV_per_atom": 0, "magnetic_order": "none"}, "run_times": {"this_property": ["The learned potential PET-OMat, first guess at the structure, which DFT may not use (8 atoms): 9 s on 4 vCPUs (AMD EPYC).", "The learned potential PET-OMat, screening and relaxations of candidate slabs, 3 runs (at most 112 atoms): from 30 s (1 face) to 2.5 min (13 faces) on 16 vCPUs (AMD EPYC), summing to 3.6 min.", "r²SCAN relaxation in a fixed cell, 3 runs (cell with vacuum, 4 steps): from 16 s (24 atoms, 45 k-points) to 63 s (40 atoms, 20 k-points) on 16 vCPUs, summing to 1.7 min.", "r²SCAN single point, 6 runs: from 14 s (8 atoms, 1,050 k-points) to 55 s (40 atoms, 35 k-points, cell with vacuum) on 16 vCPUs, summing to 2.5 min.", "Together these used 2.1 vCPU-hours.", "These runs were for 3 cuts of its faces together."]}}